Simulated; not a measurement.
{"formula": "Sr4PdTi3O12", "space_group": "P-1", "property": "large polarons", "method": {"name": "r²SCAN, by Fröhlich's model and Feynman's solution of it, from the band masses, the Born charges and the vibrations at Γ", "program": "dft", "known_error": "In our tests on six simple semiconductors and halides, the electrons' coupling lay within 20% of the value that follows from measurements in five (listed by Devreese, arXiv:cond-mat/0004497) and was half of it in CuCl (whose measured phonon we took from memory), and holes, edges of d or f bands and compounds of Pb, Bi or Po weren't tested."}, "notes": ["Masses are in electron masses, at the polar phonons' energy from each band edge, and α is the Fröhlich coupling. The model leaves out short-range forces, which can trap a carrier whatever its α.", "The remaining notes are on the crystal's structure and ground state.", "In our tests on compounds of Rh, Ir, Pd, Pt or Au with oxygen or a halogen, the gap in r²SCAN was typically 30 to 50% narrower than HSE06's, which may itself be too wide."], "caution": "Some of these results are doubtful; see the notes after them.", "values": {"electron_frohlich_coupling": 1.46, "electron_polaron_binding_meV": 110, "electron_polaron_mass_m_e": 0.54, "hole_frohlich_coupling": null, "hole_polaron_binding_meV": null, "hole_polaron_mass_m_e": null, "mean_longitudinal_polar_phonon_meV": 74}, "structure": {"cell": {"a": 5.515, "b": 5.515, "c": 7.85, "alpha": 90, "beta": 90.06, "gamma": 90}, "sites": [["Sr", "2i", 0.0004, 0.4999, 0.7481], ["Sr", "2i", 0.4995, 0.9997, 0.2519], ["Pd", "1a", 0, 0, 0], ["Ti", "1b", 0, 0, 0.5], ["Ti", "1e", 0.5, 0.5, 0], ["Ti", "1h", 0.5, 0.5, 0.5], ["O", "2i", -0.0001, 0.9955, 0.2528], ["O", "2i", 0.2205, 0.2853, 0.002], ["O", "2i", 0.2339, 0.7337, 0.5018], ["O", "2i", 0.2663, 0.2339, 0.4982], ["O", "2i", 0.2853, 0.7795, 0.9979], ["O", "2i", 0.5, 0.4963, 0.7497]], "relaxed_in": "r²SCAN", "starting_structure": "a guess, made by putting other elements into another crystal's structure, and relaxing or resizing it with learned potentials"}, "ground_state": {"method": "r²SCAN", "program": "dft", "energy_above_hull_meV_per_atom": 0, "magnetic_order": "none"}, "notes_on_the_results": {"notes": ["ε∞ is 6.61 and ε₀ is 238, and 1/ε∞ − 1/ε₀, as a mean over directions, is 0.147. The longitudinal polar modes that screen most lie between 54 and 94 meV.", "Electrons: the conductivity mass is 0.37, and α uses ⟨√m⟩² = 0.51. Summed over the polar modes, α is 1.46, and with a mean phonon of 74 meV the length √(ħ/2mω) is 10.1 Å. The polaron is bound by 110 meV, and its mass is 0.54. With the band's anisotropy, the coupling is taken to add to the polaron's mass as α = 1.94 would in a round band. By direction and band, the masses run from about 0.25 to 5.0 or more, so one mass stands for them only roughly. At 0.40 Å⁻¹ from this edge the band is still within 0.01 eV of it, where even the heaviest fitted mass would put it 0.12 eV away. So the band is flatter along that way than the model takes it to be, or has another valley there, and these carriers' values are rough.", "Holes: the conductivity mass is 3.7, and α uses ⟨√m⟩² = 4.7. Summed over the polar modes, α is 4.43, and with a mean phonon of 74 meV the length √(ħ/2mω) is 3.3 Å. The polaron is bound by 348 meV, and its mass is 18. With the band's anisotropy, the coupling is taken to add to the polaron's mass as α = 5.42 would in a round band. By direction and band, the masses run from about 2.4 to 28 or more, so one mass stands for them only roughly. So heavy a carrier, with so short a length, may really be a small polaron, which this model doesn't describe. None of these numbers for the holes counts as a value, since in r²SCAN another valley, or a flat stretch of the band, lies within 0.05 eV of their edge, and the model leaves that out.", "The lowest vibration at Γ, at 28 cm⁻¹, is too near zero to tell whether the crystal would distort.", "With so narrow a calculated gap, ε∞ and a light band's mass can be far off, and the polarons' values with them.", "The remaining notes are on the crystal's structure and ground state.", "The crystal's structure is within 0.1 Å of space group P4/m."]}, "run_times": {"this_property": ["r²SCAN DFPT Γ-point phonons, permittivity and Born charges with their ground state (20 atoms, 96 k-points, further k-points of its own for the field's response): 7.0 min on 16 vCPUs (AMD EPYC).", "r²SCAN DFPT Γ-point phonons with their ground state (20 atoms, 378 k-points): 12 min on 16 vCPUs (Intel Xeon).", "r²SCAN single point with band energies, 4 runs (20 atoms, 36 k-points): from 6 s (bands at 37 k-points) to 13 s (bands at 393 k-points) on 16 vCPUs (AMD EPYC), summing to 37 s.", "r²SCAN single point with band energies, 2 runs (20 atoms, 36 k-points): 13 s (bands at 1 k-point) and 24 s (bands at 14 k-points) on 4 vCPUs (Intel Xeon).", "Together these used 5.3 vCPU-hours."]}}